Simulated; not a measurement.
{"material": "amorphous Hf₇₂W₂₈ oxide", "nominal_atomic_percent": {"Hf": 21.95, "O": 69.51, "W": 8.54}, "how_its_cells_were_made": "The learned potential PET-MAD-S 1.6 cooled 6 melts of about 100 atoms (starting temperature 4300 to 4500 K) at 96 to 99 K/ps, with its pressure corrected to DFT's, to 45% of their starting temperature, and then to 300 K in a few ps. VASP, in r²SCAN+rVV10 without spin, then relaxed each glass's atoms and volume at 0 K. Springs kept the hot anions from pairing. So fast a quench leaves more disorder than a real glass has, and the composition may really crystallise or unmix.", "cell": "Number 3 of 6. One cell's values scatter about the glass's.", "atoms_in_the_cell": {"Hf": 22, "O": 71, "W": 9}, "structure": {"method": "A learned potential's quench, last relaxed in r²SCAN+rVV10 by our DFT code.", "cubic_cell_side_angstrom": 11.213, "positions_angstrom": {"Hf": [[9.42, 6.74, 1.33], [6.09, 4.55, 0.81], [7.08, 4.43, 6.34], [9.17, 3.68, 1.36], [4.82, 3.78, 9.31], [0.21, 10.84, 6.19], [10.97, 3.96, 9.82], [10.24, 4.78, 6.61], [9.37, 1.31, 9.28], [0.21, 5.99, 3.77], [7.47, 10.95, 2.81], [7.87, 10.06, 7.67], [9.26, 1.94, 4.29], [7.5, 6.46, 9.06], [8.09, 9.2, 10.81], [10.53, 10.01, 2.49], [6.2, 2.63, 3.77], [6.28, 1.54, 7.57], [4.08, 11.08, 8.92], [9.53, 8.37, 4.92], [2.26, 4.64, 6.67], [4.5, 5.43, 3.58]], "O": [[8.85, 3.62, 5.67], [3.92, 4.73, 11.1], [2.75, 5.42, 2.45], [3.82, 8.36, 2.23], [8.59, 9.5, 3.57], [4.22, 8.29, 6.05], [8.57, 5.58, 7.61], [6.15, 4.7, 4.6], [0.59, 4.56, 5.23], [10.99, 0.3, 10.45], [6.16, 1.26, 2.07], [8.82, 10.41, 9.43], [9.63, 8.97, 0.9], [10.29, 7.7, 3.1], [4.58, 1.85, 8.73], [2.56, 0.07, 10.38], [1.37, 9.11, 6.7], [7.59, 10.94, 0.68], [6.25, 2.6, 5.86], [7.34, 1.47, 9.79], [5.2, 2.73, 11.1], [9.76, 3.13, 8.4], [7.32, 8.4, 8.79], [10.96, 0.51, 8.03], [10.39, 6.58, 5.51], [7.44, 2.96, 0.62], [3.42, 5.27, 5.21], [2.77, 7.12, 0.34], [6.1, 6.38, 7.04], [5.14, 0.14, 10.75], [1.74, 7.45, 3.85], [4.5, 0.51, 6.58], [6.47, 3.6, 8.1], [0.5, 4.73, 7.91], [9.58, 9.61, 6.57], [2.33, 6.65, 7.45], [10.05, 5.1, 0.03], [6.05, 8.65, 0.15], [2.67, 2.65, 6.33], [5.3, 6.29, 1.72], [5.13, 3.81, 2.48], [7.86, 5.31, 1.32], [3.52, 9.04, 8.68], [8.55, 7.16, 10.61], [0.74, 6.49, 1.59], [8.06, 3.13, 3.11], [7.81, 7.1, 5.16], [11.04, 9.77, 4.44], [10.64, 2.8, 2.84], [6.19, 5.32, 10.06], [7.56, 7.67, 2.04], [3.49, 4.48, 8.19], [1.33, 5.19, 10.36], [6.7, 9.26, 6.05], [2.23, 0.21, 7.91], [7.48, 0.95, 4.41], [10.74, 1.25, 5.34], [8.19, 0.86, 7.43], [1.25, 2.5, 9.56], [5.93, 9.64, 2.84], [1.6, 3.4, 1.09], [5.42, 7.28, 4.04], [6.03, 10.79, 8.27], [9.94, 2.55, 10.95], [0.77, 0.52, 1.99], [2.07, 11.2, 5.16], [1.17, 9.27, 1.76], [9.42, 0.5, 2.69], [4.45, 1.52, 4.11], [2.08, 2.32, 3.77], [9.98, 5.21, 2.67]], "W": [[3.3, 1.23, 5.44], [1.07, 2.21, 2.36], [6.16, 7.61, 5.67], [2.1, 7.83, 2.12], [2.39, 5.36, 0.55], [5.85, 8.11, 1.84], [1.18, 0.72, 9.42], [6.36, 1.28, 0.18], [2.85, 8.29, 7.2]]}}, "density": {"method": "The volume that VASP's r²SCAN+rVV10 gave after the learned potential's quench.", "known_error": "It was 4% from the measured density (root mean square) in 45 oxide glasses and dense films.", "g_per_cm3": 7.91}, "thermal_conductivity": {"method": "Calculated by the harmonic theory of Allen and Feldman, in r²SCAN+rVV10 without spin, by our plane-wave PAW DFT code. That relaxed the cell's atoms again at its volume, to 0.003 eV/Å, and found its force constants by perturbation theory, at 500 eV and Γ. They were interpolated to 4×4×4 wavevectors, with the long-ranged forces of the Born charges. A mode's diffusivity sums its couplings to the others by the heat flux, and we gave that sum's delta function a Gaussian's standard deviation of 1.1 meV, which is four spacings of the lower half of the modes. The modes have Bose–Einstein statistics, and the structure is frozen at every temperature. Anharmonicity, the long free paths of sound waves, any electrons' heat and a film's interfaces are left out.", "known_error": "It usually reads low, and it failed its check on films. For about 55 bulk oxide glasses at room temperature, it gave a median 0.8 of the measured value, and 0.65 to 1.1 for eight in ten. About a quarter of those were measured as diffusivities, which we multiplied by our own heat capacities. For 19 oxide and nitride films the median was 0.8 too, but that range was 0.5 to 1.6, and it predicted the changes between one laboratory's films no better than assuming none. In–Zn and In–Ga–Zn oxides read 0.45 to 0.75, and no oxide of Hf or Zr could be checked. Other temperatures are nearly unchecked, and the cold values can be much lower still, as Si₃N₄'s was at 100 K.", "at_300_k_w_per_m_k": 0.646, "along_x_y_and_z_at_300_k_w_per_m_k": [0.641, 0.667, 0.63], "by_temperature_w_per_m_k": {"100 K": 0.333, "150 K": 0.449, "200 K": 0.535, "250 K": 0.599, "300 K": 0.646, "400 K": 0.708, "500 K": 0.744, "600 K": 0.766}}, "dielectric_response": {"method": "Perturbation theory in r²SCAN+rVV10 by our DFT code, on a shifted 2×2×2 mesh, with the ions' part from the harmonic modes at Γ. One soft mode can dominate that part in a cell.", "known_error": "These weren't themselves checked against measurements. In 356 oxide cells both constants were a median 2% above those of a method in VASP, whose static constant erred by about 25% against measured oxides. That one was 1.6 to 1.8 times too high for five of nine films with much La or Zr, and only 0.4 to 0.6 of the four highest measured constants, those of Nb₂O₅, SrTa₂O₆, LaLuO₃ and a bismuth borate.", "electronic_dielectric_constant": 4.04, "static_dielectric_constant": 15.1, "mean_born_charges_e": {"Hf": 5.13, "O": -2.28, "W": 5.42}}, "run_times": ["r²SCAN+rVV10 relaxation, perturbation theory with a field and Allen–Feldman sums in our DFT code (102 atoms): 935 s on 16 vCPUs (AMD EPYC)."]}